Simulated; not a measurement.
{"formula": "Ti4HgGaN2", "space_group": "P-6m2", "property": "Bader charges", "method": {"name": "r²SCAN, with Bader's analysis of the density", "program": "our DFT code", "known_error": "In our tests on over 100 crystals, our DFT code's and VASP's mean charges of an element differed by 0.01 e in the median, and by about 0.3 e at most, in perchlorates, where our DFT code's match a calculation with all the electrons."}, "notes": ["Sites are numbered by element in the order of the structure's list, and are given only where an element's atoms differ by 0.05 e or more.", "A Bader charge is not an oxidation state: in a salt it's usually smaller, and in an alloy it also counts how the atoms share the space.", "Our own script averages the atoms' charges, and gives any maximum of the density on a bond between two like atoms of a non-metal or metalloid to those atoms.", "Electrons between the atoms, as in an electride, count as an atom's unless the density has a maximum there.", "The values leave out spin–orbit coupling."], "structure": {"cell": {"a": 3.04, "c": 13.502}, "sites": [["Ti", "2g", 0, 0, 0.3409], ["Ti", "2h", "1/3", "2/3", 0.1747], ["Hg", "1a", 0, 0, 0], ["Ga", "1d", "1/3", "2/3", 0.5], ["N", "2i", "2/3", "1/3", 0.256]], "relaxed_in": "r²SCAN", "starting_structure": "a calculated one from the Open Quantum Materials Database"}, "values": {"mean_charges_e": {"Ti": 1.48, "Hg": -1.03, "Ga": -1.01, "N": -1.93}, "charges_of_unlike_sites_e": {"Ti1": 1.45, "Ti2": 1.51}, "mean_basin_volumes_Å3": {"Ti": 9.9, "Hg": 24.2, "Ga": 21.2, "N": 11.6}}, "ground_state": {"method": "r²SCAN", "program": "our DFT code", "energy_above_hull_meV_per_atom": 4, "magnetic_order": "none"}, "run_times": {"this_property": ["Our DFT code, r²SCAN single point with Bader charges (8 atoms, 1,024 k-points): 16 s on 4 vCPUs (AMD EPYC)."]}}